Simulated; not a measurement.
{"formula": "CuSe6F2", "space_group": "P-1", "property": "magnetic ground state among collinear orders", "method": {"name": "r²SCAN+rVV10", "program": "dft", "known_error": "On insulators without a U in our tests, it told rightly whether a magnet has a net moment or is an antiferromagnet in 124 of 135, missed measured ordered moments by 0.4 μB on average, and gave an order to 9 of 22 that really have none. Its competing phases and elements may have used any of our builds. Put on one zero, their energies agreed within 0.13 meV per atom in nine of ten, but about one magnetic run in fifty ended in another state."}, "notes": ["The moments are spins alone, and a site's is that within a sphere whose radius is about 0.4 of its atom's shortest bond.", "A label such as Se3 counts that element's sites, in the structure's order.", "Without a U, the gap in r²SCAN+rVV10 of a compound with moments on an open d shell can be several times too narrow."], "caution": "Some of these results are doubtful; see the notes after them.", "structure": {"cell": {"a": 4.2, "b": 7.05, "c": 7.146, "alpha": 76.4, "beta": 104.73, "gamma": 96.57}, "sites": [["Cu", "1a", 0, 0, 0], ["Se", "2i", 0.2104, 0.7858, 0.5229], ["Se", "2i", -0.0128, 0.4238, 0.2229], ["Se", "2i", 0.203, 0.2753, 0.7567], ["F", "2i", 0.3572, 0.0581, 0.1886]], "relaxed_in": "r²SCAN+rVV10", "starting_structure": "a calculated one from the Alexandria database"}, "values": {"magnetic_order": "antiferromagnetic", "kind_of_order_is_decided_in_this_method": true, "net_moment_μB_per_formula_unit": 0.0, "site_moments_μB": {"Cu": [0.54, -0.54], "Se3": [0.07, -0.07], "F": [0.06, -0.06]}, "list_of_orders": [{"order": "the ground state's order (spins opposed in all of the Cu–Cu pairs at 4.20 Å, all at 7.05 Å and none at 7.15 Å)", "energy_meV_per_magnetic_atom": -6.2}, {"order": "spins opposed in all of the Cu–Cu pairs at 4.20 Å, none at 7.05 Å and all at 7.15 Å", "energy_meV_per_magnetic_atom": -6.0}, {"order": "spins opposed in none of the Cu–Cu pairs at 4.20 Å, all at 7.05 Å and none at 7.15 Å", "energy_meV_per_magnetic_atom": -6.0}, {"order": "spins opposed in none of the Cu–Cu pairs at 4.20 Å, none at 7.05 Å and all at 7.15 Å", "energy_meV_per_magnetic_atom": -4.8}, {"order": "parallel spins", "energy_meV_per_magnetic_atom": 0}]}, "ground_state": {"method": "r²SCAN+rVV10", "program": "dft", "energy_above_hull_meV_per_atom": 111}, "notes_on_the_results": {"notes": ["By their coarse meshes of k-points, the list's energies can be several meV off.", "The crystal's relaxation moved far from the starting structure.", "Started from a learned potential's guess instead, DFT relaxes the crystal into another form, with space group C2/m and 21.99 Å³ per atom, which is 10 meV per atom lower, and which the energy above the hull doesn't count. That form is antiferromagnetic, with moments of up to 0.55 μB within atomic spheres.", "Spins are opposed in all of the Cu–Cu pairs at 4.20 Å. The spins form alternating (1 −1 0) layers, 3.6 Å apart.", "This is the lowest state found from 13 collinear starts. The list's distances and energies, per Cu, are from rougher runs with fewer k-points, on the structure relaxed from parallel spins. With the two compared states relaxed and with the full k-points, this state lies 6.5 meV per Cu below parallel spins. The list leaves out further states, from −0.4 up."]}}